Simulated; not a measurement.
{"formula": "Pb3O(BO3)F", "space_group": "Pbcm", "property": "lattice thermal conductivity", "of": {"temperature_K": 300}, "method": {"name": "the phonons' Boltzmann equation by relaxation times, with three-phonon and isotope scattering, and wave-like tunnelling between branches, on forces from r²SCAN+rVV10", "program": "The DFT code and phono3py 4.13, with our own scripts for the force constants", "known_error": "In our tests near 300 K, some in PBEsol, crystals that were too anharmonic for this method or had imaginary modes came out at 0.3 to 4 times the measured value."}, "notes": ["The crystal is taken as perfectly ordered, and any mixing of its elements on one kind of site, as in a solid solution, would usually lower the conductivity, and greatly if their masses differ widely.", "An element's sites are numbered in the order in which the structure lists them.", "Wavevectors q are in the reciprocal axes of the conventional cell.", "The vibrations are calculated without spin–orbit coupling, which can shift them with such heavy atoms.", "The remaining notes are on the crystal's structure and ground state.", "The gap in r²SCAN+rVV10 is typically 20 to 30% too narrow, by our tests.", "With spin–orbit coupling a gap in r²SCAN+rVV10 is usually too narrow, so it needn't be nearer the real one than the gap without."], "caution": "Some of these results are doubtful; see the notes after them.", "structure": {"cell": {"a": 7.541, "b": 6.449, "c": 11.978}, "sites": [["Pb", "4d", 0.1105, 0.0579, 0.25], ["Pb", "8e", 0.3349, 0.5326, 0.1052], ["B", "4c", 0.0237, 0.25, 0], ["O", "4c", 0.2066, 0.25, 0], ["O", "4d", 0.1907, 0.418, 0.25], ["O", "8e", 0.0671, 0.7047, 0.097], ["F", "4d", 0.4324, 0.7978, 0.25]], "relaxed_in": "r²SCAN+rVV10", "starting_structure": "a calculated one from the Materials Project"}, "values": {"conductivity_W_per_m_K": null}, "ground_state": {"method": "r²SCAN+rVV10", "program": "dft", "energy_above_hull_meV_per_atom": 4, "magnetic_order": "none"}, "notes_on_the_results": {"notes": ["The conductivity isn't settled, since the fitted force constants give imaginary phonons, among them one of 14i cm⁻¹ at q = (1/2, 0, 0) (in the Brillouin zone of Pbcm), with 87% of its kinetic energy on Pb (83% on Pb2) and 11% on O, so the crystal may be unstable at 0 K in this method, though the error from the fit or the k-points can be as large in a soft mode.", "With the imaginary modes simply left out, phono3py gives 0.71 W/(m K) at 300 K, as a mean over directions, with principal values from 0.55 to 0.84. That is by relaxation times and tunnelling, and without four-phonon scattering. It may be far off, and counts as no value. In our test in DFT, five real crystals with modes of up to 110i cm⁻¹ came out at 0.3 to 1.9 times their measured conductivities.", "In its harmonic spectrum, by frozen waves, a mode at Γ or on the zone's boundary is too soft, beside the calculation's noise, to be sure of its frequency or that it's real.", "The remaining notes are on the crystal's structure and ground state.", "The ground state's band edges weren't searched for again with spin–orbit coupling, so its gap with that may be too wide."]}, "run_times": {"this_property": ["Drawing of randomly displaced supercells: 3 s on 4 vCPUs (AMD EPYC).", "r²SCAN+rVV10 single point, 44 runs: from 13 s (108 atoms, 2 k-points) to 2.1 min (180 atoms, 6 k-points) on 16 vCPUs (Intel Xeon), summing to 30 min.", "r²SCAN DFPT permittivity and Born charges with their ground state (36 atoms, 36 k-points, further k-points of its own for the field's response): 66 s on 16 vCPUs (Intel Xeon).", "phono3py, harmonic phonons, after a fit of force constants to given forces (36 atoms, 147 q-points): 2.6 min on 16 vCPUs (AMD EPYC).", "phono3py, phonon Boltzmann transport by relaxation times with three-phonon scattering, after a fit of force constants to given forces (36 atoms, 147 q-points): 6.2 min on 16 vCPUs (AMD EPYC).", "Together these used 11 vCPU-hours."]}}